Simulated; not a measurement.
{"formula": "Ca3Al2P4", "space_group": "C2/c", "property": "point defect", "of": {"defect": "Ni on Al's site"}, "method": {"name": "HSE06 supercell at one k-point, with the atoms held where r²SCAN left them after a search in PBEsol, and corrected for its size", "program": "VASP 6.6.1, with our DFT code for the band gap and the permittivities, and pydefect 0.10.1 for the correction", "known_error": "Twelve levels of V to Ni in five semiconductors, none an oxide or halide, lay 0.2 eV too near the valence band on average and up to 0.75."}, "notes": ["Charges from +3 to −3 were calculated, in a supercell of 54 atoms whose images lie 9.8 Å apart. There, at one mean-value k-point, away from Γ, VASP relaxed 34 defect structures with PBEsol, and then, with r²SCAN, the best at each charge that the defect held. A relaxation stops, often at its first step in the second functional, once it is predicted to gain under 4 meV more in the first or 8 meV in the second, and that gain is counted. One that runs out of steps may have up to 50 meV left. The size correction (after Kumagai and Oba) uses a static permittivity of 14 to 22 by axis.", "Where Ni has a partly filled d or f shell, its levels are less sure, since its structures and spins come from semilocal functionals, and a hybrid too can misplace such a shell.", "Only the nearest neighbours are listed, so longer bonds may be left out.", "The remaining notes are on the crystal's structure and ground state.", "The gap in r²SCAN is typically 20 to 30% too narrow, by our tests."], "caution": "Some of these results are doubtful; see the notes after them.", "structure": {"cell": {"a": 12.631, "b": 9.821, "c": 6.46, "beta": 90.39}, "sites": [["Ca", "4e", 0, 0.0986, 0.25], ["Ca", "8f", 0.1206, 0.3708, 0.972], ["Al", "8f", 0.2037, 0.124, 0.5892], ["P", "8f", 0.1136, 0.3281, 0.4765], ["P", "8f", 0.1558, 0.0859, 0.9359]], "relaxed_in": "r²SCAN", "starting_structure": "a calculated one from the Materials Project"}, "values": {"host_band_gap_eV": 1.93, "stable_charges": [1, 0, -1, -2], "transition_levels": [{"charges": "+1/0", "above_valence_band_eV": 0.05, "below_conduction_band_eV": 1.87}, {"charges": "0/-1", "above_valence_band_eV": 0.2, "below_conduction_band_eV": 1.73}, {"charges": "-1/-2", "above_valence_band_eV": 1.2, "below_conduction_band_eV": 0.73}]}, "ground_state": {"method": "r²SCAN", "program": "our DFT code", "energy_above_hull_meV_per_atom": 0, "magnetic_order": "none"}, "notes_on_the_results": {"notes": ["VASP then ran HSE06 on six of the defect's structures and on the perfect cell, with the atoms held. Those are the states that were stable in r²SCAN or might become so, with any other spin that lay lowest in PBEsol but that neither of the two could hold, and the hybrid hasn't tested any other charge. The valence-band top is the perfect cell's highest level, moved by r²SCAN's step from its k-point to the true top, and the gap of 1.9 eV is HSE06's by our DFT code.", "As the Fermi level rises through the gap, the defect's charge goes from +1 to 0, then −1, then −2. (+1/0) lies 0.05 eV above the valence-band top and 1.87 eV below the conduction-band bottom. (0/−1) lies 0.20 eV above the valence-band top and 1.73 eV below the conduction-band bottom. (−1/−2) lies 1.20 eV above the valence-band top and 0.73 eV below the conduction-band bottom.", "Counting from the valence-band top, the study from r²SCAN's energies, in the same gap, has (+1/0) at 0.26 eV; (0/−1) at 0.51 eV; (−1/−2) at 1.22 eV; (−2/−3) at 1.85 eV.", "At a charge of −1, with two unpaired electrons and 83% of the atoms' spin on one Ni, it has 4 P at 2.32 to 2.42 Å and 1 Al at 2.81 Å, where Al had 4 P at 2.35 to 2.41 Å and 1 Al at 2.97 Å. At a charge of −2, with one unpaired electron and 94% of the atoms' spin on one Ni, it has 4 P at 2.33 to 2.48 Å and 1 Al at 2.75 Å, where Al had 4 P at 2.35 to 2.41 Å. At a charge of 0, with three unpaired electrons and 65% of the atoms' spin on one Ni, it has 4 P at 2.27 to 2.37 Å, where Al had 4 P at 2.35 to 2.41 Å. At a charge of +1, with two unpaired electrons and 71% of the atoms' spin on one Ni, it has 4 P at 2.22 to 2.31 Å, where Al had 4 P at 2.35 to 2.41 Å.", "In r²SCAN another spin lay about as low at a charge of 0. The hybrid may not have been run with that spin, so such a charge may be more stable than it seems here.", "The charge 0 is stable by only 0.08 eV, which is within this method's error, so it may not be stable at all. The level (+1/0) lies so near the valence-band top that the charge +1 may not be stable."]}, "run_times": {"this_property": ["Our DFT code, r²SCAN single point (18 atoms, 24 k-points): 9 s on 4 vCPUs (Intel Xeon Platinum 8375C).", "Our DFT code, HSE06 single point with band energies (18 atoms, 36 k-points, bands at 1 k-point): 3.3 min on 16 vCPUs (AMD EPYC).", "Our DFT code, r²SCAN single point with band energies (18 atoms, 50 k-points, bands at 4 k-points): 17 s on 4 vCPUs (Intel Xeon 6975P-C).", "Our DFT code, r²SCAN DFPT Γ-point phonons, permittivity and Born charges with their ground state (18 atoms, 48 k-points, further k-points of its own for the field's response): 5.5 min on 4 vCPUs (Intel Xeon 6975P-C).", "pydefect, finite-size charge corrections, 45 runs: 2 to 4 s each on 4 vCPUs (AMD EPYC), summing to 2.1 min.", "Its runs, timed or not, include those on the perfect crystal, and the semilocal search for the defect's structures."]}}